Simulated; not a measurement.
{"formula": "BaMg2Sn2O7", "space_group": "I4/mmm", "property": "electronic permittivity and Born charges", "method": {"name": "HSE06 perturbation theory, with the ions held, on the structure from r²SCAN", "program": "dft", "known_error": "In our tests of HSE06 on 19 crystals without moments, the electronic permittivity was typically 2% from the measured one, and at worst 35% too low."}, "notes": ["The indices and the reflectance, at normal incidence, hold well below the gap and above the vibrations, and the polarisability is by Clausius and Mossotti's relation. A single permittivity is a mean over directions, and the single index and the reflectance follow from the mean electronic permittivity. The principal indices are listed lowest first, and the birefringence is their spread.", "Tensors have x along a and y in the plane of a and b, and a Born tensor is that of the atom at its site's listed position, with a row for each direction of the field. An element's sites are numbered in the structure's order.", "The structure's stability wasn't tested in HSE06.", "The values leave out spin–orbit coupling.", "The remaining notes are on the crystal's structure and ground state.", "The gap of an oxide of Zn, Cd, In or tetravalent Sn in r²SCAN is often half the real one."], "structure": {"cell": {"a": 4.144, "c": 17.229}, "sites": [["Ba", "2a", 0, 0, 0], ["Mg", "4d", 0, 0.5, 0.25], ["Sn", "4e", 0, 0, 0.3826], ["O", "2b", 0, 0, 0.5], ["O", "4e", 0, 0, 0.2639], ["O", "8g", 0, 0.5, 0.1228]], "relaxed_in": "r²SCAN", "starting_structure": "a calculated one from the Alexandria database"}, "values": {"electronic_permittivity": 3.68, "refractive_index": 1.92, "principal_refractive_indices": [1.902, 1.927, 1.927], "birefringence": 0.026, "reflectance_below_the_gap": 0.099, "electronic_polarisability_Å3_per_formula_unit": 16.7, "electronic_permittivity_tensor": [[3.71, 0, 0], [0, 3.71, 0], [0, 0, 3.62]], "born_charges_e": [{"site": "Ba", "mean": 2.64, "tensor": [[2.68, 0, 0], [0, 2.68, 0], [0, 0, 2.56]]}, {"site": "Mg", "mean": 2.11, "tensor": [[2.0, 0, 0], [0, 2.0, 0], [0, 0, 2.34]]}, {"site": "Sn", "mean": 4.29, "tensor": [[4.49, 0, 0], [0, 4.49, 0], [0, 0, 3.89]]}, {"site": "O1", "mean": -2.3, "tensor": [[-1.94, 0, 0], [0, -1.94, 0], [0, 0, -3.02]]}, {"site": "O2", "mean": -2.05, "tensor": [[-1.96, 0, 0], [0, -1.96, 0], [0, 0, -2.23]]}, {"site": "O3", "mean": -2.26, "tensor": [[-3.29, 0, 0], [0, -1.6, 0], [0, 0, -1.89]]}]}, "ground_state": {"method": "r²SCAN", "program": "dft", "energy_above_hull_meV_per_atom": 44, "magnetic_order": "none"}, "run_times": {"this_property": ["HSE06 single point (12 atoms, 36 k-points): 12 s on 16 vCPUs (Intel Xeon).", "HSE06 DFPT permittivity and Born charges with their ground state (12 atoms, 36 k-points, further k-points of its own for the field's response): 71 s on 16 vCPUs (Intel Xeon).", "Together these used 22 vCPU-minutes."]}}